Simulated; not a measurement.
{"formula": "Rb2ReBr2Cl4", "space_group": "I4/mmm", "property": "magnetic ordering temperature, exchange couplings and magnons", "method": {"name": "r²SCAN+rVV10 fit to collinear orders' energies, with a classical Monte Carlo", "program": "The DFT code and UppASD 6.0.2", "known_error": "On insulators in our tests, it came within a quarter of the measured ordering temperature for 8 of 17, and was mostly too high."}, "notes": ["The couplings are from the energies of collinear orders, with the relaxed crystal held. 10 runs were made, in cells of up to 36 atoms. The k-meshes have 12 to 36 points.", "The magnons are from linear spin-wave theory without anisotropy.", "The Curie–Weiss temperature is much rougher than an ordering temperature, and can have the wrong sign where couplings compete.", "A coupling's neighbours are the number of such pairs that an atom of its first site has, on average.", "With the same couplings, quantum spins S would have mean-field and Curie–Weiss temperatures (S + 1)/S times as large as these classical ones.", "The values leave out spin–orbit coupling.", "The remaining notes are on the crystal's structure and ground state.", "Without a U, the gap in r²SCAN+rVV10 of a compound with moments on an open d shell can be several times too narrow.", "With spin–orbit coupling a gap in r²SCAN+rVV10 is usually too narrow, so it needn't be nearer the real one than the gap without.", "The magnetic orders were compared without spin–orbit coupling, which is strong on Re, and can change which is lowest.", "r²SCAN+rVV10 can choose the wrong magnetic order, or give one to a crystal that really has none."], "values": {"neel_temperature_K": 31, "mean_field_temperature_K": 46, "curie_weiss_temperature_K": -85, "model_keeps_the_order": true, "magnon_bandwidth_meV": 11, "fastest_magnon_speed_km_per_s": 8.6, "slowest_magnon_speed_km_per_s": 3.9, "mean_spins_with_what_they_induce_μB": {"Re": 3.0}, "chief_couplings": [{"pair": "Re–Re", "distance_Å": 7.12, "neighbours": 8, "spins": "opposed", "J_meV": -2.12}, {"pair": "Re–Re", "distance_Å": 7.14, "neighbours": 4, "spins": "parallel", "J_meV": -1.25}]}, "structure": {"cell": {"a": 7.136, "c": 10.05}, "sites": [["Rb", "4d", 0, 0.5, 0.25], ["Re", "2a", 0, 0, 0], ["Br", "4e", 0, 0, 0.2505], ["Cl", "8h", 0.2342, 0.2342, 0]], "relaxed_in": "r²SCAN+rVV10", "starting_structure": "a calculated one from the Alexandria database"}, "ground_state": {"method": "r²SCAN+rVV10", "program": "dft", "energy_above_hull_meV_per_atom": 4, "magnetic_order": "antiferromagnetic"}, "notes_on_the_results": {"notes": ["They are fitted to E = −Σ J e·e over pairs of unit vectors, so a positive J favours parallel spins. There are 2 couplings, out to 7.1 Å, which take in those of longer bonds. The fit misses the energies by 0.04 meV per spin, where those energies span 17 meV per spin.", "All of one atom's couplings add up to: Re +11.9 meV. In such a sum each counts as positive where it favours this order. In the model, parallel spins lie 17 meV per spin above this order, with the structure held.", "In the model this order is stable against every small turn, so no spiral, canting or other order lies lower."]}, "run_times": {"this_property": ["r²SCAN+rVV10 single point, 2 runs (18 atoms, 36 k-points, spin-polarised): 16 to 26 s each on 4 vCPUs (Intel Xeon).", "r²SCAN+rVV10 single point, 8 runs (spin-polarised): from 7 s (18 atoms, 24 k-points) to 43 s (36 atoms, 12 k-points) on 16 vCPUs, summing to 2.1 min.", "UppASD, classical Heisenberg Monte Carlo temperature scan with the model's ground state and spin waves (2 spins and 12 couplings per cell, supercells of some thousands of spins): 13 s on 16 vCPUs (Intel Xeon).", "Together these used 41 vCPU-minutes."]}}